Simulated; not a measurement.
{"formula": "Sc2ZrPd", "space_group": "P4/mmm", "property": "relaxed structure and formation energy", "method": {"name": "r²SCAN", "program": "dft", "known_error": "On alloys and other crystals with few anions or none in our tests, it missed measured formation enthalpies by 0.05 eV per atom and volumes by 1.5% on average. Its competing phases and elements may have used any of our builds. Put on one zero, their energies agreed within 0.13 meV per atom in nine of ten, but about one magnetic run in fifty ended in another state."}, "notes": ["A learned potential took the relaxation's first steps, and DFT finished it. No distortion of lower symmetry was looked for, except any that an order of spins or orbitals brings, so the crystal may be unstable against one.", "The hull is built from a list of measured and predicted phases of these elements, in the same method. Most of those were relaxed by a learned potential and then loosely by DFT, which in a few left the potential's cell as it was.", "In our tests the cohesive energies of 22 transition metals missed by 0.4 eV per atom on average, and a compound carries its elements' errors in proportion.", "The states at the Fermi level are averaged over about 0.1 eV.", "The formation energy is relative to hcp Sc (ferromagnetic in r²SCAN, unlike the real metal; the moments lower that metal by about 40 meV per Sc atom), ω-Zr (lower in r²SCAN than its usual form) and fcc Pd (ferromagnetic in r²SCAN, unlike the real metal; the moments lower that metal by about 10 meV per Pd atom).", "Our list of phases has no other structure of this formula, so none was compared."], "caution": "Some of these results are doubtful; see the notes after them.", "structure": {"cell": {"a": 3.323, "c": 7.557}, "sites": [["Sc", "2g", 0, 0, 0.288], ["Zr", "1c", 0.5, 0.5, 0], ["Pd", "1d", 0.5, 0.5, 0.5]], "relaxed_in": "r²SCAN", "before_relaxation": {"source": "a calculated one from the Alexandria database", "space_group": "P4/mmm", "cell": {"a": 3.317, "c": 7.538}, "sites": [["Sc", "2g", 0, 0, 0.2832], ["Zr", "1c", 0.5, 0.5, 0], ["Pd", "1d", 0.5, 0.5, 0.5]]}}, "values": {"formation_energy_eV_per_atom": -0.432, "energy_above_hull_meV_per_atom": 65, "cohesive_energy_eV_per_atom": 4.89, "band_gap_eV": 0.0, "states_at_fermi_level_per_eV_per_atom": 0.81, "unenhanced_sommerfeld_coefficient_mJ_per_K2_per_mol_of_atoms": 1.91, "density_g_per_cm3": 5.72, "volume_Å3_per_atom": 20.86, "magnetic_order": "antiferromagnetic", "kind_of_order_is_decided_in_this_method": true, "net_moment_μB_per_formula_unit": 0.0, "dimensions_of_bonding": 3, "is_polar": false, "nearest_neighbours_Å": {"Sc–Pd": 2.84, "Sc–Zr": 3.2}, "neighbours": {"Sc": "4 Pd at 2.84 Å, 4 Zr at 3.20 Å and 5 Sc (1 at 3.20 and 4 at 3.32 Å)", "Zr": "8 Sc at 3.20 Å and 4 Zr at 3.32 Å", "Pd": "8 Sc at 2.84 Å and 4 Pd at 3.32 Å"}, "shortest_distances_of_other_pairs_Å": {"Zr–Pd": 3.78}, "lowest_mixture_of_other_formulas": [{"formula": "Sc2Pd", "space_group": "Fd-3m", "share_of_atoms": 0.656, "formation_energy_eV_per_atom": -0.662, "structure_is_from": "the Materials Project"}, {"formula": "ScZr8", "space_group": "P6/mmm", "share_of_atoms": 0.281, "formation_energy_eV_per_atom": -0.02, "structure_is_by_analogy": true}, {"formula": "ScPd", "space_group": "Pm-3m", "share_of_atoms": 0.062, "formation_energy_eV_per_atom": -0.908, "structure_is_from": "the Materials Project"}], "energy_above_that_mixture_meV_per_atom": 65}, "notes_on_the_results": {"notes": ["Only some starts reach its moments, and DFT often gives such a metal moments that the real one lacks, so this one's may not be real."]}, "run_times": {"relaxation_and_ground_state": ["The learned potential PET-MAD, first guess at the structure, which DFT may not use (4 atoms): 10 s on 4 vCPUs (Intel Xeon).", "r²SCAN single point, 19 runs: from 6 s (4 atoms, 486 k-points, light settings) to 35 s (8 atoms, 256 k-points, spin-polarised, light settings) on 4 vCPUs, summing to 4.5 min.", "r²SCAN single point (8 atoms, 1,176 k-points, spin-polarised): 26 s on 16 vCPUs (AMD EPYC).", "r²SCAN relaxation, 2 runs (4 atoms, 432 k-points): 10 s (5 steps) and 15 s (6 steps) on 4 vCPUs.", "r²SCAN relaxation, 2 runs: 12 s (4 atoms, 2,352 k-points, 6 steps) and 13 s (8 atoms, 243 k-points, spin-polarised, 5 steps) on 16 vCPUs.", "r²SCAN single point with band energies (8 atoms, 1,176 k-points, bands at 128 k-points, spin-polarised): 35 s on 16 vCPUs (AMD EPYC).", "Together these used 43 vCPU-minutes."]}}